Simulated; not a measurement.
{"formula": "CoGe2", "space_group": "Cmce", "property": "surface energy and work function", "of": {"face": "(0 0 1)", "terminations": ["2 Ge, with Ge at 0.51 Å beneath it as cut", "Ge, with 2 Co at 0.89 Å beneath it as cut"]}, "method": {"name": "r²SCAN on a slab", "program": "dft", "known_error": "In our r²SCAN tests, work functions were 0.2 eV too low on average and up to 0.7 (37 faces of 16 crystals), and five elements' mean surface energies within 21% of measurement; compounds' are untested."}, "notes": ["The slab has no spin, so any moment that Co would take up at the face is left out.", "The surface stress is rough: in our test on one face of a metal, it went from 0.8 to 1.9 N/m with the mesh and the thickness.", "The cut breaks 26.5 Co–Ge (2.44 to 2.46 Å) and 13.2 Ge–Ge (2.79 to 2.80 Å) bonds per nm², for the two new faces together.", "The slab's two sides differ, so its energy and stress are their means, and any pair of numbers is in the order of the terminations.", "The slab is bare and stoichiometric. A learned potential (PET-OMat) chose its cut and starting positions, from which r²SCAN relaxed it, with its middle held. A reconstruction may have been missed, and no other thickness was tried.", "The remaining notes are on the crystal's structure and ground state.", "r²SCAN puts the magnetic metals Cr, Fe and Co too low in energy beside many of their compounds, so one that has been made can seem unstable, most of all where that element is among its competing phases."], "values": {"mean_surface_energy_J_per_m2": 1.54, "work_function_eV": [4.71, 4.5], "mean_tensile_surface_stress_averaged_over_directions_N_per_m": 0.1, "outer_atoms_move_out_from_slab_middle_A": [{"Ge": -0.16}, {"Ge": -0.12}]}, "structure": {"cell": {"a": 10.793, "b": 5.6, "c": 5.607}, "sites": [["Co", "8d", 0.117, 0, 0], ["Ge", "8e", 0.25, 0.2481, 0.25], ["Ge", "8f", 0, 0.1585, 0.3415]], "relaxed_in": "r²SCAN", "starting_structure": "a calculated one from the Materials Project", "slab": {"atoms": 24, "thickness_A": 11.2, "surface_cell": {"a": 5.6, "b": 6.08, "gamma": 117.4}}}, "ground_state": {"method": "r²SCAN", "program": "dft", "energy_above_hull_meV_per_atom": 60, "magnetic_order": "none"}, "notes_on_the_results": {"notes": ["Another cut of this face gives 1.53 J/m²."]}, "run_times": {"this_property": ["The learned potential PET-OMat, first guess at the structure, which DFT may not use (12 atoms): 8 s on 4 vCPUs (AMD EPYC).", "The learned potential PET-OMat, screening and relaxations of candidate slabs, 4 runs (at most 112 atoms): from 48 s (1 face) to 3.1 min (14 faces) on 16 vCPUs (AMD EPYC), summing to 5.7 min.", "r²SCAN relaxation in a fixed cell, 4 runs (cell with vacuum): from 48 s (24 atoms, 49 k-points, 5 steps) to 77 s (24 atoms, 42 k-points, 6 steps) on 16 vCPUs (AMD EPYC), summing to 4.1 min.", "r²SCAN single point, 8 runs: from 17 s (12 atoms, 1,200 k-points) to 85 s (36 atoms, 90 k-points, cell with vacuum) on 16 vCPUs (AMD EPYC), summing to 6.6 min.", "Together these used 4.4 vCPU-hours.", "These runs were for 4 cuts of its faces together."]}}